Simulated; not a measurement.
{"defect": "Mg in place of Al", "place": "0.3 Å into the amorphous In₃GaZn₂O₈ from interface 1, amorphous In₃GaZn₂O₈ under amorphous Al₂O₃", "stack": "amorphous Al₂O₃ on amorphous In₃GaZn₂O₈", "series": ["an impurity on one Al site of amorphous Al₂O₃ (at atom Al179) in a stack of amorphous Al₂O₃ on amorphous In₃GaZn₂O₈, by its element"], "model": "The clean cell has 270 atoms and is 11.0 × 11.0 Å in the plane. It repeats 15 Å of amorphous In₃GaZn₂O₈ and 12 Å of amorphous Al₂O₃, with no vacuum. The periodic stack has 15 Å of amorphous In₃GaZn₂O₈ and 12 Å of amorphous Al₂O₃, with two abrupt interfaces and no hydrogen. Both glasses were melted and quenched together, with walls to keep their cations from mixing, on the learned potential NEP89, and then annealed on the learned potential PET-MAD, while a restraint kept the layers from polarising along the normal. This one was chosen from 8 that r²SCAN relaxed, by their energies, gaps, built-in fields and odd coordinations. It was quenched as InGaZnO₄, and In then replaced half of the Ga, evenly in depth and on the sites with more neighbours. r²SCAN aged it by keeping whichever of 882 local disturbances lowered it, and relaxed its atoms and its period at a fixed area. The glass rearranged on that replacement, with atoms moving by up to 2.1 Å, so a site may have other neighbours than in the InGaZnO₄ stack. It is one model of many possible local structures.", "method": "Plane-wave PAW DFT in our DFT code, with waves that fade out about a cutoff of 510 eV and end at 561, the one k-point (¼, ¼, ¼) and 0.01 eV of Gaussian smearing. The meta-GGA r²SCAN and the screened hybrid HSE06 each relaxed all the atoms, at a fixed lattice. The learned potential PET-MAD, which knows no charge, relaxed 42 starts near this site and proposed 11 forms. Rough neutral single points, and then the relaxed states' orbitals, suggested which charges could be stable with the Fermi level between about -0.1 and 3.9 eV on HSE06's scale below. No charge past ±4 was tried, nor past ±2 in a cell that differs from the clean one only by an O atom or an added H. r²SCAN relaxed the likeliest forms, and some that were built by rule, with the charge +1, 0 or −1. In each charge that it held, it also relaxed any new form among the lowest two that another learned potential found from those forms and 32 or more distortions. That search had two rounds, whose starts and forms are counted together, repeats included. The second had more and other distortions, and handed up to twice as many forms to r²SCAN. HSE06 relaxed the lowest of them and further starts, with the charge +1, 0 or −1. Each charge's lowest state was then solved again, in every functional, with a free spin and a search for lower electronic states. A charge counts only if it stays at the defect. Its periodic images are removed by this study's own solution of Komsa and Pasquarello's model, with a Gaussian charge and a fitted dipole between layers of calculated permittivity, lined up at the far atoms. As a check, HSE06 relaxed each state again in a cell of twice the area, without that search. A layer's band edges are calculated apart, in the same functional on a k-mesh, and lined up by the potential at its inner atoms. They are the bulk material's, and lack a thin layer's confinement, though a monolayer's are those of the lone sheet. A crystal's have r²SCAN's shift from spin–orbit coupling, which nothing else has, and a glass's lie in the tails of its bands. No energy has vibrations or temperature.", "known_errors": "Against 10 measured levels of dangling bonds at Si and SiC under SiO₂, HSE06 was 0.58 eV off on average (28% of the gap). That failed our check, as it did no better between like cases than predicting no change. On Si its +1/0 levels were on average 0.31 eV too low (28%), and its 0/−1 levels 0.13 eV too high (12%). On SiC those of a C adatom over a second-layer C, which may not be the measured centre, were 2.01 eV too high (62%). Against 46 measured levels of main-group defects in bulk crystals, placed in the middle of such stacks' channels, HSE06 gave a value for 43, and was 0.13 eV off on average (7% of the gap). That missed our marks, but beat predicting no change between like cases. Against 24 measured levels of transition metals placed likewise, HSE06 was 0.18 eV off on average (13% of the gap). That passed our check. Against 9 measured levels in insulators, which are less surely assigned, HSE06 gave a value for 7, and was 0.54 eV off on average (8% of the insulator's calculated gap), mostly too low. That missed our marks, but beat predicting no change between like cases. Against 36 measured valence offsets at insulators, HSE06 was 0.73 eV off on average (36% of their size), mostly too low. That missed our marks, but beat predicting no change between like cases. HSE06's isotropic hyperfine couplings were a median of 22% from 9 measured ones. That missed our marks, but beat predicting no change between like cases. A 4×4 k-mesh moved r²SCAN's formation energies of seven defects by up to 0.03 eV (about 1%) in a stack on Si that is 12 Å wide, and a Si vacancy's by 0.18 eV (about 5%) in one of 11 Å. The search for forms had one round unless the method says two, and it can miss a lower one, above all in a glass. After one round, a harder search put some charge over 0.1 eV lower in r²SCAN in 18 of 70 random defects, by 0.55 eV on average (19% of those formation energies) and up to 1.3. After two, a third round did so in 8 of 50 others, by 0.47 eV on average (23% of those formation energies) and up to 1.0. A state with fewer than two unpaired electrons had our DFT code's light search for lower electronic states, and its standard one lowered none of 180 such states. In 139 defects, VASP's r²SCAN levels on the same structures differed by 0.02 eV on average (0.8% of the first layer's HSE06 gap).", "notes": ["In HSE06's charge +1 the stack's own anions have bonded to each other (O112–O130), which takes two holes. A level that makes such a bond may be the stack's own, and the search reaches it beside only some defects.", "A level within about 1 eV of an edge of amorphous In₃GaZn₂O₈ may be that of a carrier which the glass traps by itself, beside the defect.", "In HSE06 the valence band of amorphous Al₂O₃ reaches into the gap of amorphous In₃GaZn₂O₈, to 0.17 eV, so a level or a Fermi level under that lies in that band."], "conventions": "Edges, levels and orbitals count from each functional's own valence edge of amorphous In₃GaZn₂O₈, where that layer comes nearest to the defect. A formation energy has the Fermi level there, and exchanges atoms with hcp Mg and fcc Al. A solid element has its r²SCAN structure, a dense k-mesh, and no spin unless it's Cr, Mn, Fe, Co or Ni. A hybrid's energy for a metal is a doubtful zero, as the program often warned there of an unstable state, and its search lowered Co and Ni by 0.1 to 0.3 eV an atom. Atoms keep their numbers in the clean stack. The near atoms' places count from the defect's centre, with z across the layers. Each is at its periodic image nearest that, so a bond may cross the cell's edge. An IAO charge is an atom's charge in our DFT code's intrinsic atomic orbitals. A distortion includes any shift of whole layers against each other, which so small a cell can exaggerate.", "the_site_in_the_clean_stack_in_HSE06": {"atoms": [{"atom": "Al179", "bonds_angstrom": ["O 1.762", "O 1.816", "O 1.844", "O 1.869", "O 2.092"], "iao_charge": 1.27}]}, "band_edges_eV": {"HSE06": {"amorphous In₃GaZn₂O₈": {"valence": 0.0, "conduction": 2.26}, "amorphous Al₂O₃": {"valence": 0.17, "conduction": 5.61}}, "HISS": {"amorphous In₃GaZn₂O₈": {"valence": 0.0, "conduction": 3.19}, "amorphous Al₂O₃": {"valence": 0.08, "conduction": 6.59}}, "TASK": {"amorphous In₃GaZn₂O₈": {"valence": 0.0, "conduction": 2.07}, "amorphous Al₂O₃": {"valence": 0.06, "conduction": 6.17}}, "r²SCAN": {"amorphous In₃GaZn₂O₈": {"valence": 0.0, "conduction": 1.18}, "amorphous Al₂O₃": {"valence": 0.16, "conduction": 4.53}}}, "lowest held charges as the Fermi level rises through the gap of amorphous In₃GaZn₂O₈": {"HSE06": ["+1", "−1"], "HISS": ["+1", "0", "−1"], "TASK": ["0", "−1"], "r²SCAN": ["0", "−1"]}, "charge_transition_levels": [{"charges": "+1/0", "eV": {"HSE06": 1.15, "HISS": 1.52, "TASK": -0.35}, "against amorphous In₃GaZn₂O₈": {"in the gap": ["HSE06", "HISS"], "under the valence edge": ["TASK"]}, "in_HSE06": {"both_charges_can_be_the_lowest": false, "mass_weighted_distortion_angstrom_root_u": 12.2, "note": "The two charges differ in their bonds, so the distortion and any relaxation energy include that rebonding, which may have a barrier.", "from the edges of amorphous In₃GaZn₂O₈, eV": {"over_valence": 1.15, "under_conduction": 1.11}, "from the edges of amorphous Al₂O₃, eV": {"over_valence": 0.98, "under_conduction": 4.46}, "eV in a cell of twice the area": 1.1}}, {"charges": "+1/−1", "eV": {"HSE06": 1.13, "HISS": 1.6, "TASK": -0.08}, "against amorphous In₃GaZn₂O₈": {"in the gap": ["HSE06", "HISS"], "under the valence edge": ["TASK"]}, "in_HSE06": {"both_charges_can_be_the_lowest": true, "mass_weighted_distortion_angstrom_root_u": 16.3, "note": "The two charges differ in their bonds, so the distortion and any relaxation energy include that rebonding, which may have a barrier.", "from the edges of amorphous In₃GaZn₂O₈, eV": {"over_valence": 1.13, "under_conduction": 1.13}, "from the edges of amorphous Al₂O₃, eV": {"over_valence": 0.96, "under_conduction": 4.48}, "eV in a cell of twice the area": 1.11}}, {"charges": "0/−1", "eV": {"HSE06": 1.12, "HISS": 1.68, "TASK": 0.19, "r²SCAN": 0.31}, "against amorphous In₃GaZn₂O₈": {"in the gap": ["HSE06", "HISS", "TASK", "r²SCAN"]}, "in_HSE06": {"both_charges_can_be_the_lowest": false, "note": "The two charges differ in their bonds, so the distortion and any relaxation energy include that rebonding, which may have a barrier.", "from the edges of amorphous In₃GaZn₂O₈, eV": {"over_valence": 1.12, "under_conduction": 1.14}, "from the edges of amorphous Al₂O₃, eV": {"over_valence": 0.95, "under_conduction": 4.49}, "at the fixed atoms of charge 0": {"vertical_level_eV": 3.01, "relaxation_energy_eV": 1.89}, "eV in a cell of twice the area": 1.12}}], "U = E(q+1) + E(q−1) − 2E(q), in eV, by q": {"0": {"HSE06": -0.03, "HISS": 0.15, "TASK": 0.55}}, "charge_states": [{"charge": "+1", "formation_energy_eV": {"HSE06": 1.99, "HISS": 1.65}, "in_HSE06": {"net_spin_moment_mu_B": 0, "atoms": [{"atom": "Mg271", "bonds_angstrom": {"O216": 1.974, "O62": 1.983, "O112": 2.005, "O106": 2.077, "O134": 2.126}, "iao_charge": 1.68}, {"atom": "In31", "bonds_angstrom": {"O70": 1.986, "O117": 2.021, "O130": 2.105, "O106": 2.308, "O218": 2.369}, "iao_charge": 1.27, "iao_charge_in_the_clean_stack": 1.25}, {"atom": "O112", "bonds_angstrom": {"O130": 1.47, "Mg271": 2.005, "Zn59": 2.103}, "bond_angles_degrees": [104.6, 112.5, 128.1], "iao_charge": -0.69, "iao_charge_in_the_clean_stack": -1.02}, {"atom": "O206", "bonds_angstrom": {"Zn56": 1.929, "In30": 2.064, "In36": 2.091}, "bond_angles_degrees": [96.4, 118.7, 136.3], "iao_charge": -0.98, "iao_charge_in_the_clean_stack": -0.95}, {"atom": "In40", "bonds_angstrom": {"O78": 2.099, "O90": 2.116, "O105": 2.117, "O246": 2.138, "O103": 2.15}, "iao_charge": 1.28, "iao_charge_in_the_clean_stack": 1.28}, {"atom": "O130", "bonds_angstrom": {"O112": 1.47, "Al149": 1.875, "In31": 2.105}, "bond_angles_degrees": [98.8, 115.5, 115.8], "iao_charge": -0.45, "iao_charge_in_the_clean_stack": -0.88}, {"atom": "Zn43", "bonds_angstrom": {"O193": 1.9, "O245": 1.963, "O70": 1.994, "O104": 2.102}, "bond_angles_degrees": [88.2, 89.2, 102.0, 105.8, 110.8, 151.9], "iao_charge": 1.52, "iao_charge_in_the_clean_stack": 1.53}, {"atom": "O85", "bonds_angstrom": {"Ga18": 1.832, "In6": 2.061, "In13": 2.134}, "bond_angles_degrees": [96.3, 105.9, 121.8], "iao_charge": -0.83, "iao_charge_in_the_clean_stack": -0.89}], "new_bonds_angstrom": {"In31–O106": 2.31, "In31–O218": 2.37, "In39–O72": 2.19, "Zn43–O104": 2.1, "O62–Mg271": 1.98, "O106–Mg271": 2.08, "O112–O130": 1.47, "O112–Mg271": 2.01, "O134–Al171": 2.0, "O134–Mg271": 2.13, "O216–Mg271": 1.97}, "broken_bonds_angstrom": {"In31–O112": 2.75, "In31–O206": 3.33, "In40–O130": 3.17, "Zn43–O85": 2.86}, "largest_move_of_a_host_atom_angstrom": {"within 5 Å": 1.1, "beyond": 0.66}, "included_correction_for_periodic_images_eV": 0.06, "near_atoms_angstrom": {"Mg271": [0.04, -0.05, 0.11], "O112": [0.86, 0.46, -1.64], "O216": [-1.87, -0.47, -0.18], "O62": [-0.27, 1.64, 1.11], "O106": [0.34, -2.08, -0.23], "O134": [1.87, 0.21, 1.15], "O130": [2.19, -0.17, -1.62], "Ga11": [-1.55, -2.27, -0.26], "Al182": [1.32, 1.87, 1.89], "Al149": [3.15, 0.0, -0.02], "Al192": [-1.78, 1.64, 2.12], "Zn59": [0.34, 2.41, -2.24], "O215": [-1.79, -0.08, 2.85], "In31": [1.63, -2.13, -2.14], "O205": [0.48, -1.33, 3.43], "O84": [1.23, 3.42, -0.85], "In25": [1.66, -3.27, 0.99], "O193": [-2.06, -3.17, -1.75], "O105": [3.94, 1.46, -0.51], "O117": [2.73, -3.24, -0.86], "O70": [0.48, -2.71, -3.65], "Zn43": [-1.48, -3.1, -3.55], "O246": [-4.75, 0.12, -1.39], "O85": [-3.23, -0.84, -3.71], "O206": [1.81, -0.32, -4.93], "In6": [-2.77, 1.04, -4.42], "Zn56": [1.03, 1.43, -5.19], "Ga18": [-4.72, -1.16, -2.7], "In40": [4.85, 1.37, -2.42], "O218": [3.27, -2.81, -3.71], "In36": [0.13, -1.41, -5.52], "O103": [-4.38, 2.14, -3.35], "O78": [4.83, -0.35, -3.62], "O90": [3.92, 2.76, -3.71], "O245": [-1.66, -2.5, -5.41], "In30": [3.68, -1.16, -5.17], "O104": [-1.56, -5.08, -4.25], "In13": [-3.62, -1.72, -5.62]}}, "change of HSE06's formation energy in a cell of twice the area, eV": 0.1}, {"charge": "0", "formation_energy_eV": {"HSE06": 3.14, "HISS": 3.17, "r²SCAN": 3.03}, "in_HSE06": {"net_spin_moment_mu_B": 1, "atoms": [{"atom": "Mg271", "bonds_angstrom": {"O106": 1.987, "O62": 2.001, "O216": 2.008, "O112": 2.026, "O134": 2.206}, "iao_charge": 1.68}, {"atom": "O112", "bonds_angstrom": {"Zn59": 1.995, "Mg271": 2.026}, "bond_angles_degrees": [111.6], "iao_charge": -0.73, "iao_charge_in_the_clean_stack": -1.02}, {"atom": "In31", "bonds_angstrom": {"O130": 1.994, "O70": 2.031, "O117": 2.14, "O218": 2.345}, "bond_angles_degrees": [80.5, 82.8, 92.1, 106.5, 107.5, 160.7], "iao_charge": 1.25, "iao_charge_in_the_clean_stack": 1.25}, {"atom": "Zn43", "bonds_angstrom": {"O193": 1.886, "O245": 1.967, "O70": 2.01, "O104": 2.278}, "bond_angles_degrees": [82.7, 89.6, 97.2, 101.2, 110.8, 158.3], "iao_charge": 1.52, "iao_charge_in_the_clean_stack": 1.53}, {"atom": "O85", "bonds_angstrom": {"Ga18": 1.851, "In6": 2.062, "In13": 2.162}, "bond_angles_degrees": [94.2, 102.0, 115.4], "iao_charge": -0.85, "iao_charge_in_the_clean_stack": -0.89}], "new_bonds_angstrom": {"In31–O218": 2.34, "Zn43–O104": 2.28, "Zn59–O138": 2.21, "O62–Mg271": 2.0, "O106–Mg271": 1.99, "O112–Mg271": 2.03, "O134–Al171": 2.1, "O134–Mg271": 2.21, "O216–Mg271": 2.01}, "broken_bonds_angstrom": {"In31–O112": 2.7, "Zn43–O85": 2.56}, "largest_move_of_a_host_atom_angstrom": {"within 5 Å": 0.45, "beyond": 0.24}, "hirshfeld_spins": {"O112": 0.88}, "hyperfine_couplings_MHz": [{"atom": "O112", "isotope": "O-17", "isotropic": -49.5, "principal_values": [-321.7, 84.4, 88.8]}, {"atom": "O130", "isotope": "O-17", "isotropic": -18.6, "principal_values": [-40.3, -7.9, -7.6]}, {"atom": "Zn59", "isotope": "Zn-67", "isotropic": -23.7, "principal_values": [-26.0, -23.1, -21.9]}, {"atom": "O216", "isotope": "O-17", "isotropic": -5.0, "principal_values": [-11.3, -1.9, -1.7]}], "localised_orbitals": [{"eV": 2.67, "spin": "down", "filling": 0.0, "share_on_the_near_atoms": 0.93, "largest_shares": {"O112": 0.8}}], "included_correction_for_periodic_images_eV": -0.01, "near_atoms_angstrom": {"Mg271": [0.0, 0.0, 0.0], "O106": [0.24, -1.97, -0.15], "O62": [-0.24, 1.66, 1.09], "O216": [-1.96, -0.42, -0.19], "O112": [0.38, 0.54, -1.92], "O134": [1.94, 0.22, 1.02], "Ga11": [-1.59, -2.21, -0.26], "Al182": [1.4, 1.8, 1.77], "Al192": [-1.78, 1.65, 2.09], "Zn59": [0.12, 2.5, -2.19], "Al149": [3.33, 0.0, -0.06], "O215": [-1.78, -0.05, 2.83], "O130": [2.93, -0.13, -1.76], "In31": [1.85, -1.64, -2.49], "In25": [1.61, -3.17, 0.86], "O205": [0.49, -1.31, 3.43], "O84": [1.21, 3.41, -0.84], "O117": [2.63, -3.0, -1.03], "O193": [-2.14, -3.18, -1.71], "O70": [0.44, -2.67, -3.54], "Zn43": [-1.55, -2.95, -3.48], "O85": [-3.13, -0.96, -3.7], "In6": [-2.89, 0.98, -4.38], "Ga18": [-4.69, -1.28, -2.76], "O218": [3.25, -2.87, -3.93], "O245": [-1.64, -2.56, -5.4], "O104": [-1.54, -5.11, -4.22], "In13": [-3.6, -1.76, -5.65]}}, "change of HSE06's formation energy in a cell of twice the area, eV": 0.06, "higher_forms_without_the_electronic_search": {"r²SCAN": [{"eV_higher": 0.45, "net_spin_moment_mu_B": 1, "new_bonds_angstrom": {"O62–Mg271": 1.98, "O106–Mg271": 2.02, "O112–Mg271": 1.93, "O134–Al171": 2.06, "O134–Mg271": 2.27, "O216–Mg271": 1.99}, "broken_bonds_angstrom": {"Ga18–O129": 2.61, "In31–O117": 2.72, "In40–O130": 2.75}}]}}, {"charge": "−1", "formation_energy_eV": {"HSE06": 4.26, "HISS": 4.85, "r²SCAN": 3.35}, "in_HSE06": {"net_spin_moment_mu_B": 0, "atoms": [{"atom": "Mg271", "bonds_angstrom": {"O112": 1.915, "O62": 1.972, "O216": 1.984, "O106": 2.016, "O134": 2.336}, "iao_charge": 1.68}, {"atom": "In31", "bonds_angstrom": {"O130": 2.038, "O70": 2.059, "O112": 2.071, "O117": 2.228, "O106": 2.468}, "iao_charge": 1.21, "iao_charge_in_the_clean_stack": 1.25}, {"atom": "O206", "bonds_angstrom": {"Zn56": 1.947, "In36": 2.102, "In30": 2.134}, "bond_angles_degrees": [93.4, 113.7, 132.7], "iao_charge": -0.97, "iao_charge_in_the_clean_stack": -0.95}], "new_bonds_angstrom": {"In31–O106": 2.47, "O62–Mg271": 1.97, "O106–Mg271": 2.02, "O112–Mg271": 1.92, "O134–Al171": 2.09, "O134–Mg271": 2.34, "O216–Mg271": 1.98}, "broken_bonds_angstrom": {"In31–O206": 2.76}, "largest_move_of_a_host_atom_angstrom": {"within 5 Å": 0.37, "beyond": 0.19}, "included_correction_for_periodic_images_eV": 0.05, "near_atoms_angstrom": {"Mg271": [-0.15, 0.02, 0.0], "O112": [0.29, 0.35, -1.84], "O106": [0.19, -1.96, -0.13], "O62": [-0.28, 1.65, 1.11], "O216": [-2.06, -0.48, 0.04], "O134": [1.96, 0.21, 0.99], "Ga11": [-1.66, -2.24, -0.18], "Al182": [1.38, 1.78, 1.72], "In31": [1.43, -1.35, -2.17], "Zn59": [0.26, 2.19, -2.22], "Al192": [-1.82, 1.66, 2.09], "Al149": [3.36, -0.02, -0.11], "O215": [-1.82, -0.03, 2.88], "O130": [3.14, -0.31, -1.82], "O84": [1.14, 3.36, -0.87], "In25": [1.59, -3.18, 0.85], "O205": [0.47, -1.3, 3.41], "O117": [2.51, -2.94, -1.06], "O70": [0.39, -2.58, -3.46], "O206": [1.85, -0.4, -4.74], "Zn56": [1.05, 1.33, -5.11], "In36": [0.2, -1.47, -5.48], "In30": [3.73, -1.27, -5.25]}}, "change of HSE06's formation energy in a cell of twice the area, eV": 0.05, "higher_forms_without_the_electronic_search": {"r²SCAN": [{"eV_higher": 0.58, "net_spin_moment_mu_B": 0, "new_bonds_angstrom": {"In3–O216": 2.24, "Ga11–O264": 1.89, "Zn44–O104": 2.19, "O62–Mg271": 2.04, "O106–Mg271": 1.98, "O112–Mg271": 1.91, "O134–Al171": 2.09, "Al192–O216": 1.9, "O216–Mg271": 2.1}, "broken_bonds_angstrom": {"In3–O74": 3.03, "Ga11–O216": 3.94, "Zn44–O264": 2.67, "O98–Al192": 2.44}}, {"eV_higher": 1.69, "net_spin_moment_mu_B": 0, "new_bonds_angstrom": {"In14–O62": 2.18, "O62–Mg271": 1.93, "O82–Al182": 1.9, "O106–Mg271": 2.05, "O112–Mg271": 1.96, "O134–Mg271": 2.12, "O216–Mg271": 2.11}, "broken_bonds_angstrom": {"O62–Al182": 3.21, "O82–Al171": 2.66, "O82–Al176": 2.52}}]}}], "to_add_to_HSE06's_formation_energies_eV": {"with Al from amorphous Al₂O₃ that is in equilibrium with the element O": -7.49}, "charges_tried_and_not_held": {"r²SCAN": {"+1": "a hole lay in the stack's own filled states, wholly or in part"}}, "agreement_of_the_functionals": {"formation_energies_of_one_sign": "3 of 3"}, "run_times": ["r²SCAN relaxation in our DFT code (270 atoms): 64 s on 16 vCPUs (AMD EPYC).", "search of the defect's forms with the learned potential PET-MAD, 2 runs (270 atoms): 225 to 314 s each on 16 vCPUs (AMD EPYC).", "r²SCAN single point with a search for lower states in our DFT code (270 atoms): 129 s on 16 vCPUs (AMD EPYC).", "r²SCAN rough single points on the proposed forms in our DFT code, 3 runs (270 atoms): 48 to 233 s each on 16 vCPUs (AMD EPYC 9755, Intel Xeon 6975P-C).", "r²SCAN relaxation in our DFT code, 14 runs (270 atoms): 11 to 39 s each on one H100.", "relaxations with a learned potential, and not DFT, 4 runs (270 atoms): 6 to 15 s each on one shared H100.", "r²SCAN single point with a search for lower states in our DFT code, 2 runs (270 atoms): 14 to 16 s each on one H100.", "HSE06 relaxation in our DFT code, 2 runs (270 to 540 atoms): 25 to 32 s each on one H200.", "HSE06 single point with a search for lower states in our DFT code (270 atoms): 598 s on 32 vCPUs (AMD EPYC).", "HSE06 relaxation in our DFT code, 6 runs (270 to 540 atoms): 25 to 99 s each on one H100.", "HSE06 single point with a search for lower states in our DFT code, 4 runs (270 atoms): 39 to 74 s each on one H100.", "HISS single point with a search for lower states in our DFT code, 3 runs (270 atoms): 56 to 69 s each on one H100.", "HISS single point with a search for lower states in our DFT code (270 atoms): 909 s on 32 vCPUs (Intel Xeon).", "TASK single point with a search for lower states in our DFT code, 3 runs (270 atoms): 13 to 16 s each on one H100.", "TASK single point with a search for lower states in our DFT code (270 atoms): 136 s on 16 vCPUs (AMD EPYC)."]}